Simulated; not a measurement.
{"formula": "CaAu4Ga2Sn", "space_group": "R-3m", "property": "electric field gradients and quadrupole couplings", "method": {"name": "r²SCAN", "program": "dft", "known_error": "These runs use's own PAW data, which differ from the ground state's."}, "notes": ["The gradients are for atoms at rest. Vzz is the tensor's principal value of largest size. A coupling is the size of eQVzz/h, for the isotope's tabulated quadrupole moment Q (Stone, IAEA, INDC(NDS)-0833, 2021). A site's number counts its element's sites in the structure's order.", "Spin–orbit coupling is left out, which can move the gradients at and beside Au and Sn. In our tests it moved some heavy elements' by next to nothing, and Bi's in Bi₂Se₃ by over half."], "caution": "Some of these results are doubtful; see the notes after them.", "values": {"sites": {"Ca": {"Vzz_1e21_V_per_m2": 0.22, "asymmetry": 0.0, "isotope": "43Ca", "quadrupole_coupling_size_MHz": 0.216, "highest_NQR_line_MHz": 0.046}, "Au1": {"Vzz_1e21_V_per_m2": 4.15, "asymmetry": 0.0, "Vzz_axis": "along c", "isotope": "197Au", "quadrupole_coupling_size_MHz": 54.8, "highest_NQR_line_MHz": 27.4}, "Au2": {"Vzz_1e21_V_per_m2": 7.06, "asymmetry": 0.0, "Vzz_axis": "along c", "isotope": "197Au", "quadrupole_coupling_size_MHz": 93.4, "highest_NQR_line_MHz": 46.7}, "Ga": {"Vzz_1e21_V_per_m2": 11.1, "asymmetry": 0.0, "isotope": "69Ga", "quadrupole_coupling_size_MHz": 45.8, "highest_NQR_line_MHz": 22.9}, "Sn": {"Vzz_1e21_V_per_m2": 0.33, "asymmetry": 0.0}}}, "structure": {"cell": {"a": 4.337, "c": 30.563}, "sites": [["Ca", "3a", 0, 0, 0], ["Au", "6c", 0, 0, 0.1187], ["Au", "6c", 0, 0, 0.3958], ["Ga", "6c", 0, 0, 0.2574], ["Sn", "3b", 0, 0, 0.5]], "relaxed_in": "r²SCAN", "starting_structure": "a calculated one from the Alexandria database"}, "ground_state": {"method": "r²SCAN", "program": "dft", "energy_above_hull_meV_per_atom": 84, "magnetic_order": "none"}, "notes_on_the_results": {"notes": ["At Au1, a coarser mesh of k-points changes the gradient by 6%.", "By Löwdin's projections in the DFT code, Au1's d orbitals hold 9.65 electrons, and dxy + dx²−y² − (dxz + dyz)/2 − dz² is −0.03, with z along the axis of Vzz; Au2's d orbitals hold 9.61 electrons, and dxy + dx²−y² − (dxz + dyz)/2 − dz² is −0.07, with z along the axis of Vzz. These counts move charge from anions to cations, so they compare only between sites with like neighbours, and to about 0.03 electron. A positive imbalance makes Vzz more positive, but uneven p orbitals, which aren't counted, often outweigh it.", "The gradient at Au1 and Au2 is less sure than the known error says. Those of linear gold(I) were 11 to 38% too small, and those of square-planar gold(III) up to 1.9 mm/s off, most of all where the measured one is near zero.", "At Ca, Ga and Sn, a coarser mesh of k-points may change the gradient by up to a quarter, or by 0.04 × 10²¹ V/m² where it is small."]}, "run_times": {"this_property": ["r²SCAN single point with electric field gradients (8 atoms, 2,700 k-points): 62 s on 4 vCPUs (Intel Xeon).", "r²SCAN single point with electric field gradients on a coarser k-mesh as a check (8 atoms, 1,350 k-points): 34 s on 4 vCPUs (Intel Xeon).", "r²SCAN single point (8 atoms, 675 k-points): 31 s on 4 vCPUs (Intel Xeon).", "Together these used 8.5 vCPU-minutes."]}}